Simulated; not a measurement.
{"material": "amorphous SiO₂/largely crystalline HfO₂ with an oxide layer of 50% C and 50% Dy", "family": "dipole layers between amorphous silica and largely crystalline hafnia", "design": {"dopant": "Dy", "codopant": "C", "share": 50}, "added_cations_1e14_per_cm2": {"C": 3.63, "Dy": 3.63}, "method": "Learned potentials made this structure. NEP89 quenched the two films, and PET-MAD relaxed them, and then, with every mass set to 25 u, melted the middle of the stack at 5000 K, held it at 3200 K for 4.5 ps, cooled it to 1400 K in 9 ps and then to 100 K, and relaxed it. r²SCAN in our DFT code at 500 eV (PAW, Γ point, dipole correction) then relaxed it for up to 12 steps, towards 0.12 eV/Å. Atoms tagged 0 stayed where the potentials put them, and those tagged 2 moved as one body. The undoped stacks' and crystalline oxides' values were calculated beforehand in our DFT code, with the same PAW files. A threshold shift is the vacuum step of a blank, which is the same stack with a layer of HfO₂, less this stack's. The learned potential is poor for open 4f shells, so it melted Y in place of Dy, and only the DFT relaxation tells the two apart. There Dy is trivalent, with its 4f electrons held in the core, so their levels are left out of the gap. In trials with C alone, no chain of bonds joined the silica to the hafnia in 12 of 16 cells. The shift of such a cell is that of two separate faces with the oxide between them, and not of a bonded gate stack. About half of the carbon was free CO₂.", "check_against_measurements": "This method missed its check: for six elements, differences between mean shifts were 0.32 V off, where 0.25 was allowed and predicting no change gives 0.44. That supports a large change's direction, and not its size. The other quantities are unchecked. No measured shift was compared for C. Measured with Dy alone, in other stacks: about −0.25 V from a 1 nm cap, of which an unknown share reached the interface (Van Elshocht et al., Journal of Vacuum Science and Technology B 27, 209, 2009).", "limits": "There is no silicon channel, gate metal or fixed charge, and the layer was put at the interface by hand. The potentials have no explicit long-range electrostatics. PET-MAD's energies favour large dipoles more than r²SCAN's do, so it probably exaggerates differences between layers. The slab's free faces can set its gap. The melt's height is fixed by an assumed volume for each oxide, which the added thickness mostly repeats.", "note": "This is one small glass. Its step scatters from glass to glass by 0.6 to 1.2 V, depending on the layer, so only the mean of many is a prediction. A state's shares are as our DFT code divides it among the atoms, and another division would give other shares.", "caution": "Some of these results are doubtful; see the notes after them.", "zero_of_the_shifts": "The blank only adds HfO₂ to HfO₂, which should shift nothing, yet its vacuum step lies 0.26 ± 0.05 V from that of the stack with no layer, for an unknown cause. So the zero of these shifts is unsure by about that much, and those from the blank were mostly more negative than the measured ones.", "threshold_shift_of_all_cells_V": {"mean": -0.302, "standard_error": 0.087, "cells": 124, "mean_from_the_stack_with_no_layer": -0.033}, "r2SCAN": {"vacuum_step_hafnia_less_silica_eV": -1.074, "slab_gap_eV": 4.438, "highest_filled_state_shares": {"O": 0.94, "Si": 0.0, "Hf": 0.05, "C": 0.0, "Dy": 0.0}, "lowest_empty_state_shares": {"O": 0.39, "Si": 0.0, "Hf": 0.6, "C": 0.0, "Dy": 0.0}, "threshold_shift_V": 0.307, "largest_force_left_eV_per_angstrom": 0.298, "dopants": {"C": {"effective_coordination_number": 2.71, "oxygen_bond_angstrom": 1.253, "share_of_its_oxygens_on_Si": 0.09, "share_of_its_oxygens_on_Hf": 0.36}, "Dy": {"effective_coordination_number": 5.27, "oxygen_bond_angstrom": 2.27, "share_of_its_oxygens_on_Si": 0.3, "share_of_its_oxygens_on_Hf": 0.5}}, "Si_O_Si_bridges": 45, "oxygens_on_one_Si": 6, "O_O_bonds": 0}, "structure_from_the_learned_potentials": {"cell_angstrom": [10.5, 10.5, 30.0], "elements": "O Si Si O O Si Si O O Si O O O O O O Si Si O O O O O Si O O O O O Si O O Si Si Si O O O O O Si O Si O O Si O Si O O O O O O Si Si Si O Si O Si O O O O O Si Si Si O O O O O Hf O O O O O Hf O Hf O Hf O O O O Hf O O O O O Hf O Hf Hf O Hf O O Hf Hf O O O O Hf O O Hf O O Hf Hf O Hf Hf O Hf Hf O O O Hf O O O O Hf O Hf O O Hf Hf O O O O O O O O O C O Dy O Dy O C O C O C O Dy O O Dy O O O", "tags": "1000100101101101111100110000111110100111001011001001100111001011001001112222122121212212112222211222212112121122122112121111112121122112221111111111111111111111111111", "positions_angstrom": [[0.919, 3.228, 10.75], [0.858, 0.258, 6.703], [0.683, 7.931, 6.355], [0.767, 7.976, 7.985], [7.497, 3.89, 13.555], [5.648, 7.048, 6.61], [1.409, 3.101, 6.768], [5.514, 9.271, 11.637], [6.904, 7.275, 5.558], [3.543, 1.955, 12.25], [9.88, 9.239, 12.97], [8.52, 2.298, 8.231], [8.73, 6.067, 14.692], [4.842, 2.322, 13.109], [2.857, 6.079, 8.075], [0.817, 0.749, 11.76], [2.389, 7.233, 12.33], [7.427, 5.189, 14.631], [8.84, 7.645, 11.402], [2.109, 9.378, 10.195], [10.346, 3.455, 6.51], [1.143, 9.414, 5.821], [2.184, 2.597, 12.956], [9.29, 9.202, 11.496], [4.306, 6.373, 5.954], [8.108, 4.556, 7.009], [7.948, 8.412, 7.642], [8.141, 2.042, 5.758], [8.033, 10.248, 11.508], [7.518, 2.499, 9.596], [8.716, 5.169, 11.752], [2.038, 6.729, 10.784], [5.151, 7.654, 11.302], [8.178, 8.204, 6.021], [6.597, 10.245, 10.804], [1.36, 10.481, 8.226], [1.685, 6.778, 5.827], [3.331, 0.327, 12.24], [6.606, 9.169, 9.612], [1.899, 8.779, 12.613], [8.206, 0.493, 6.311], [6.148, 6.028, 7.758], [8.604, 3.66, 12.305], [6.993, 0.261, 7.406], [1.564, 6.469, 13.466], [2.007, 10.093, 11.662], [1.627, 2.932, 8.355], [8.802, 3.104, 6.834], [10.084, 9.353, 10.042], [5.395, 8.51, 7.339], [6.852, 3.969, 9.26], [8.227, 2.717, 11.044], [3.167, 4.589, 9.972], [9.749, 0.4, 6.825], [2.838, 5.842, 6.481], [2.283, 3.238, 9.854], [8.01, 6.382, 10.935], [6.47, 6.688, 11.377], [6.639, 9.308, 8.074], [1.596, 1.596, 6.135], [0.798, 2.366, 12.128], [2.412, 4.269, 6.195], [4.43, 7.143, 9.906], [6.509, 1.221, 10.013], [9.667, 7.594, 5.832], [8.064, 9.692, 5.316], [3.124, 6.179, 9.675], [0.899, 9.18, 9.076], [7.376, 5.182, 8.326], [8.23, 6.098, 9.348], [9.964, 2.95, 12.876], [3.337, 2.228, 10.609], [4.676, 6.518, 22.872], [4.345, 8.267, 24.683], [3.197, 10.018, 24.257], [7.154, 4.768, 24.637], [6.012, 9.806, 19.12], [9.598, 8.27, 24.68], [7.197, 10.021, 22.678], [2.739, 9.655, 15.271], [0.533, 1.268, 23.151], [6.274, 6.527, 19.078], [5.79, 4.767, 23.159], [8.558, 4.861, 20.758], [3.2, 3.017, 24.255], [1.902, 4.773, 24.633], [3.075, 0.842, 20.0], [7.203, 6.512, 22.676], [1.152, 2.554, 18.739], [9.878, 8.05, 17.993], [4.673, 3.018, 22.864], [4.671, 10.02, 22.873], [9.924, 6.521, 22.868], [1.901, 1.268, 24.623], [9.598, 4.773, 24.684], [1.667, 9.973, 20.507], [4.821, 10.34, 14.527], [8.453, 6.518, 24.26], [5.788, 1.27, 23.162], [9.596, 1.264, 24.679], [8.451, 3.019, 24.266], [4.461, 8.403, 17.61], [1.948, 3.022, 22.671], [2.044, 2.851, 20.426], [5.037, 4.829, 19.27], [7.203, 3.018, 22.679], [3.832, 3.296, 19.608], [9.924, 3.022, 22.875], [6.116, 1.371, 20.924], [10.119, 1.377, 18.876], [9.917, 10.018, 22.862], [7.156, 8.268, 24.629], [8.273, 4.431, 17.641], [1.948, 10.015, 22.67], [1.952, 6.517, 22.671], [7.614, 3.097, 20.55], [7.627, 6.567, 20.593], [4.342, 1.272, 24.683], [4.779, 8.018, 19.545], [3.2, 6.517, 24.258], [8.999, 3.115, 18.953], [7.425, 9.952, 20.603], [1.834, 6.648, 20.473], [4.266, 7.098, 15.176], [9.316, 3.282, 16.302], [3.745, 6.235, 19.914], [0.538, 4.772, 23.156], [3.113, 8.578, 20.407], [1.904, 8.27, 24.628], [8.565, 1.049, 20.246], [0.677, 8.21, 21.102], [8.451, 10.017, 24.259], [7.154, 1.272, 24.638], [6.28, 9.402, 17.054], [2.466, 4.925, 16.094], [4.344, 4.764, 24.678], [0.537, 8.271, 23.152], [5.786, 8.269, 23.159], [1.24, 4.74, 20.872], [0.685, 1.291, 21.002], [6.022, 4.671, 21.048], [8.179, 9.034, 17.433], [8.962, 6.209, 18.131], [6.1, 8.221, 21.112], [6.284, 7.996, 15.478], [4.212, 5.247, 17.368], [6.562, 3.505, 18.731], [5.499, 7.085, 15.02], [6.955, 4.425, 16.017], [4.925, 1.394, 19.046], [0.398, 7.89, 16.264], [5.825, 2.409, 15.074], [1.275, 7.092, 18.604], [8.922, 2.037, 16.183], [4.108, 3.382, 16.13], [3.765, 9.992, 14.859], [5.692, 0.799, 16.888], [3.571, 4.478, 16.495], [8.555, 8.317, 20.153], [2.545, 7.115, 16.697], [0.336, 9.905, 18.904], [6.04, 6.095, 14.309], [10.281, 7.501, 14.137], [7.979, 1.707, 15.422], [9.517, 1.159, 16.922], [4.035, 7.254, 12.421]]}, "structure_after_r2SCAN": {"cell_angstrom": [10.5, 10.5, 30.0], "elements": "O Si Si O O Si Si O O Si O O O O O O Si Si O O O O O Si O O O O O Si O O Si Si Si O O O O O Si O Si O O Si O Si O O O O O O Si Si Si O Si O Si O O O O O Si Si Si O O O O O Hf O O O O O Hf O Hf O Hf O O O O Hf O O O O O Hf O Hf Hf O Hf O O Hf Hf O O O O Hf O O Hf O O Hf Hf O Hf Hf O Hf Hf O O O Hf O O O O Hf O Hf O O Hf Hf O O O O O O O O O C O Dy O Dy O C O C O C O Dy O O Dy O O O", "tags": "1000100101101101111100110000111110100111001011001001100111001011001001112222122121212212112222211222212112121122122112121111112121122112221111111111111111111111111111", "positions_angstrom": [[1.121, 3.195, 10.752], [0.858, 0.258, 6.703], [0.683, 7.931, 6.355], [0.767, 7.976, 7.985], [7.639, 3.594, 13.296], [5.648, 7.048, 6.61], [1.409, 3.101, 6.768], [5.558, 9.262, 11.612], [6.904, 7.275, 5.558], [3.697, 1.703, 12.101], [9.903, 9.256, 12.992], [8.52, 2.298, 8.231], [8.882, 5.732, 14.484], [5.092, 1.937, 12.83], [2.857, 6.079, 8.075], [0.895, 0.652, 11.711], [2.537, 7.091, 12.311], [7.587, 4.846, 14.398], [9.038, 7.558, 11.452], [2.123, 9.226, 10.157], [10.346, 3.455, 6.51], [1.143, 9.414, 5.821], [2.409, 2.412, 12.866], [9.328, 9.191, 11.517], [4.306, 6.373, 5.954], [8.108, 4.556, 7.009], [7.948, 8.412, 7.642], [8.141, 2.042, 5.758], [8.045, 10.197, 11.523], [7.536, 2.489, 9.56], [8.832, 5.088, 11.658], [2.172, 6.516, 10.812], [5.259, 7.65, 11.248], [8.178, 8.204, 6.021], [6.621, 10.253, 10.803], [1.36, 10.481, 8.226], [1.685, 6.778, 5.827], [3.372, 0.1, 12.125], [6.653, 9.176, 9.609], [1.838, 8.571, 12.54], [8.206, 0.493, 6.311], [6.148, 6.028, 7.758], [8.814, 3.538, 12.141], [6.993, 0.261, 7.406], [1.861, 6.307, 13.547], [2.008, 9.928, 11.628], [1.627, 2.932, 8.355], [8.802, 3.104, 6.834], [10.089, 9.364, 10.049], [5.395, 8.51, 7.339], [6.852, 3.969, 9.26], [8.462, 2.625, 10.874], [3.38, 4.467, 9.857], [9.749, 0.4, 6.825], [2.838, 5.842, 6.481], [2.427, 3.15, 9.79], [8.13, 6.353, 10.909], [6.61, 6.733, 11.352], [6.639, 9.308, 8.074], [1.596, 1.596, 6.135], [0.992, 2.267, 12.078], [2.412, 4.269, 6.195], [4.526, 7.071, 9.882], [6.532, 1.233, 10.036], [9.667, 7.594, 5.832], [8.064, 9.692, 5.316], [3.246, 6.07, 9.646], [0.899, 9.18, 9.076], [7.376, 5.182, 8.326], [8.276, 6.098, 9.313], [10.164, 2.896, 12.782], [3.443, 2.055, 10.477], [5.316, 5.989, 22.211], [4.986, 7.738, 24.022], [3.837, 9.489, 23.596], [7.795, 4.239, 23.976], [6.632, 9.379, 18.511], [10.239, 7.742, 24.019], [7.837, 9.492, 22.016], [2.723, 8.997, 15.443], [1.174, 0.739, 22.49], [6.83, 5.97, 18.374], [6.43, 4.238, 22.498], [9.138, 4.285, 20.176], [3.84, 2.488, 23.594], [2.542, 4.244, 23.972], [3.646, 0.337, 19.33], [7.843, 5.983, 22.014], [1.747, 2.086, 18.076], [10.345, 7.583, 17.638], [5.313, 2.489, 22.203], [5.312, 9.491, 22.212], [10.564, 5.992, 22.206], [2.541, 0.739, 23.962], [10.238, 4.244, 24.022], [2.27, 9.46, 19.848], [4.637, 9.869, 14.456], [9.093, 5.989, 23.599], [6.428, 0.741, 22.501], [10.236, 0.735, 24.018], [9.092, 2.49, 23.604], [5.203, 8.03, 17.018], [2.588, 2.493, 22.01], [2.625, 2.339, 19.788], [5.586, 4.315, 18.62], [7.844, 2.489, 22.018], [4.442, 2.789, 19.108], [10.564, 2.493, 22.214], [6.731, 0.849, 20.314], [10.718, 0.904, 18.203], [10.558, 9.489, 22.201], [7.797, 7.738, 23.968], [8.775, 3.969, 17.154], [2.588, 9.486, 22.009], [2.592, 5.988, 22.01], [8.212, 2.528, 19.933], [8.225, 5.989, 19.887], [4.982, 0.743, 24.022], [5.403, 7.513, 18.878], [3.84, 5.988, 23.597], [9.589, 2.61, 18.323], [8.025, 9.451, 19.959], [2.446, 6.118, 19.791], [4.528, 6.806, 14.877], [9.718, 2.924, 15.693], [4.372, 5.727, 19.346], [1.179, 4.243, 22.495], [3.68, 8.064, 19.639], [2.545, 7.741, 23.966], [9.178, 0.532, 19.591], [1.289, 7.682, 20.426], [9.091, 9.488, 23.598], [7.794, 0.743, 23.977], [6.849, 9.004, 16.419], [2.824, 4.047, 15.44], [4.984, 4.235, 24.017], [1.178, 7.742, 22.491], [6.426, 7.74, 22.498], [1.832, 4.221, 20.237], [1.276, 0.782, 20.338], [6.618, 4.2, 20.385], [8.714, 8.508, 16.84], [9.417, 5.713, 17.854], [6.727, 7.69, 20.437], [6.572, 7.723, 14.733], [4.337, 4.724, 16.882], [7.127, 2.932, 18.165], [5.73, 6.767, 14.585], [7.208, 4.001, 15.742], [5.514, 0.923, 18.431], [0.57, 7.299, 15.799], [6.251, 1.987, 14.716], [1.75, 6.462, 17.953], [9.4, 1.652, 15.566], [4.549, 2.684, 15.982], [3.688, 9.422, 14.945], [6.282, 0.409, 16.313], [3.884, 3.784, 16.076], [9.167, 7.813, 19.539], [2.559, 6.266, 15.825], [0.898, 9.414, 18.265], [6.179, 5.64, 14.026], [10.299, 7.304, 13.829], [8.442, 1.302, 14.834], [10.079, 0.79, 16.246], [4.154, 7.252, 12.373]]}, "notes_on_the_results": {"known_limit": "Where our DFT code holds a lanthanide's 4f shell in the core, it uses pslibrary's PAW files with an added f projector. That projector was set by agreement with VASP, so a repeat in VASP isn't wholly independent. "}, "run_times": ["melt and quench of 2 cells with the learned potential PET-MAD, 64 runs (166 atoms): 3,417 to 6,874 s each on 4 vCPUs (AMD EPYC, Intel Xeon).", "r²SCAN relaxation in our DFT code, 124 runs (166 atoms): 164 to 922 s each on 16 vCPUs (AMD EPYC, Intel Xeon).", "HSE06 single point in our DFT code, 4 runs (166 atoms): 474 to 797 s each on 16 vCPUs (AMD EPYC, Intel Xeon)."]}